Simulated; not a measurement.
{"formula": "Hf5TiRu4", "space_group": "P4/mmm", "property": "relaxed structure and formation energy", "method": {"name": "r²SCAN", "program": "our DFT code", "known_error": "On alloys and other crystals with few anions or none in our tests, it missed measured formation enthalpies by 0.05 eV per atom and volumes by 1.5% on average. Its competing phases and elements may have used any of our builds. Put on one zero, their energies agreed within 0.13 meV per atom in nine of ten, but about one magnetic run in fifty ended in another state."}, "notes": ["A learned potential took the relaxation's first steps, and DFT finished it. No distortion of lower symmetry was looked for, except any that an order of spins or orbitals brings, so the crystal may be unstable against one.", "The values with spin–orbit coupling rest on a further run, with no atom moved and the spins started along c. All the others leave it out. In our tests on six compounds, our DFT code and VASP differed by 0.01 eV per atom on average in the coupling's effect on the formation energy.", "The hull is built from a list of measured and predicted phases of these elements, in the same method. Most of those were relaxed by a learned potential and then loosely by DFT, which in a few left the potential's cell as it was.", "In our tests the cohesive energies of 22 transition metals missed by 0.4 eV per atom on average, and a compound carries its elements' errors in proportion.", "The states at the Fermi level are averaged over about 0.1 eV.", "A label such as Hf1 counts that element's sites, in the structure's order.", "The formation energy is relative to hcp Hf, ω-Ti (lower in r²SCAN than its usual form) and hcp Ru.", "Our list of phases has no other structure of this formula, so none was compared.", "r²SCAN can give a metal moments that are too large, or that the real one lacks, and can choose the wrong order."], "structure": {"cell": {"a": 3.24, "c": 16.621}, "sites": [["Hf", "1a", 0, 0, 0], ["Hf", "2g", 0, 0, 0.1946], ["Hf", "2g", 0, 0, 0.3884], ["Ti", "1d", 0.5, 0.5, 0.5], ["Ru", "2h", 0.5, 0.5, 0.0971], ["Ru", "2h", 0.5, 0.5, 0.291]], "relaxed_in": "r²SCAN", "before_relaxation": {"source": "a calculated one from the Alexandria database", "space_group": "P4/mmm", "cell": {"a": 3.237, "c": 16.767}, "sites": [["Hf", "1a", 0, 0, 0], ["Hf", "2g", 0, 0, 0.1943], ["Hf", "2g", 0, 0, 0.3874], ["Ti", "1d", 0.5, 0.5, 0.5], ["Ru", "2h", 0.5, 0.5, 0.0969], ["Ru", "2h", 0.5, 0.5, 0.2903]]}}, "values": {"formation_energy_eV_per_atom": -0.676, "energy_above_hull_meV_per_atom": 18, "cohesive_energy_eV_per_atom": 6.84, "band_gap_eV": 0.0, "states_at_fermi_level_per_eV_per_atom": 0.48, "unenhanced_sommerfeld_coefficient_mJ_per_K2_per_mol_of_atoms": 1.12, "density_g_per_cm3": 12.8, "volume_Å3_per_atom": 17.44, "magnetic_order": "antiferromagnetic", "kind_of_order_is_decided_in_this_method": true, "net_moment_μB_per_formula_unit": 0.0, "formation_energy_with_spin_orbit_eV_per_atom": -0.686, "band_gap_with_spin_orbit_eV": 0.0, "states_at_fermi_level_with_spin_orbit_per_eV_per_atom": 0.48, "dimensions_of_bonding": 3, "is_polar": false, "nearest_neighbours_Å": {"Hf–Ru": 2.8, "Hf–Ti": 2.95}, "neighbours": {"Hf1": "8 Ru at 2.80 Å and 6 Hf (2 at 3.23 and 4 at 3.24 Å)", "Hf2": "8 Ru (4 at 2.80 and 4 at 2.81 Å) and 6 Hf (1 at 3.22, 1 at 3.23 and 4 at 3.24 Å)", "Hf3": "4 Ru at 2.80 Å, 4 Ti at 2.95 Å and 6 Hf (1 at 3.22, 4 at 3.24 and 1 at 3.71 Å)", "Ti": "8 Hf at 2.95 Å and 4 Ti at 3.24 Å", "Ru1": "8 Hf (4 at 2.80 and 4 at 2.81 Å) and 6 Ru (1 at 3.22, 1 at 3.23 and 4 at 3.24 Å)", "Ru2": "8 Hf at 2.80 Å and 5 Ru (1 at 3.22 and 4 at 3.24 Å)"}, "shortest_distances_of_other_pairs_Å": {"Ti–Ru": 3.47}, "lowest_mixture_of_other_formulas": [{"formula": "HfRu", "space_group": "Pm-3m", "share_of_atoms": 0.8, "formation_energy_eV_per_atom": -0.864, "structure_is_from": "the Materials Project"}, {"formula": "HfTi2", "space_group": "P6/mmm", "share_of_atoms": 0.15, "formation_energy_eV_per_atom": -0.017, "structure_is_from": "OQMD"}, {"formula": "Hf", "share_of_atoms": 0.05}], "energy_above_that_mixture_meV_per_atom": 18}, "run_times": {"relaxation_and_ground_state": ["The learned potential PET-MAD, first guess at the structure, which DFT may not use (10 atoms): 11 s on 4 vCPUs (AMD EPYC).", "Our DFT code, r²SCAN single point, 6 runs (10 atoms): from 12 s (256 k-points, light settings) to 73 s (484 k-points, spin-polarised) on 4 vCPUs (AMD EPYC), summing to 3.4 min.", "Our DFT code, r²SCAN single point, 6 runs (20 atoms, spin-polarised): from 18 s (128 k-points, light settings) to 54 s (256 k-points) on 16 vCPUs, summing to 3.0 min.", "Our DFT code, r²SCAN relaxation, 6 runs (spin-polarised): from 17 s (10 atoms, 256 k-points, 5 steps) to 70 s (20 atoms, 256 k-points, 4 steps) on 16 vCPUs, summing to 3.6 min.", "Our DFT code, r²SCAN single point with band energies (20 atoms, 256 k-points, bands at 85 k-points, spin-polarised): 73 s on 16 vCPUs (AMD EPYC).", "Our DFT code, r²SCAN single point with density of states (20 atoms, 50 k-points, 400-point k-mesh for the density of states, spin-polarised): 40 s on 16 vCPUs (AMD EPYC).", "Our DFT code, r²SCAN+SOC single point with density of states (20 atoms, 50 k-points, 400-point k-mesh for the density of states): 1.9 min on 16 vCPUs (AMD EPYC).", "Together these used 3.0 vCPU-hours."]}}